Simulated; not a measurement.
{"series": "A molecule breaks one of a surface atom's bonds (the etchant: HF; the surface: Si₀.₅Ge₀.₅(100)-(2×1), with one H on each dimer atom; the site: 6; the bond: to *Si (a back bond); the atom's end groups: F₂; the atom's bonds to the solid: 2; the earlier steps: 1 × HF)", "what_changes": "the proton's relay", "about": "These values are gathered from the members' own records, and the series may have further members that aren't given here. A pair of members is compared in the methods that have both. The methods disagree on it if two put it in opposite orders, each by more than any stated margin, and it's otherwise too close to tell if one is within that margin. Signs are counted likewise. A percentage is null where the mean size is within the margin. Agreement between methods doesn't show that they're right.", "quantities": [{"quantity": "the barrier from the lowest earlier minimum on the surface to the saddle, in eV", "methods_and_checks": ["Plane-wave PAW DFT on slabs in VASP 6.6.1, with no zero-point terms. A learned potential proposed the structures, r²SCAN+rVV10 converged them, and any other method is a single point on those. Where 17 saddles from the same search were set against experiments, mostly for small molecules on silicon and metals, r²SCAN+rVV10's energy from the gas was off by 0.38 eV on average (70% of their mean size), and too low in 16. Against seven measured activation energies of eliminations from silanes, halodisilanes and germanes in the gas, r²SCAN+rVV10 with zero-point terms was off by 0.18 eV on average (8%), and missed our mark on the changes between like reactions (0.28 eV off, or about 100% of their mean size). On those molecules ωB97M-V (7%) and CCSD(T) (5%) met our marks. The highest step of one atom's removal didn't predict the measured activation energies of eight whole etches of Si and SiO₂, and missed our mark. Three of those, all by halogens or their atoms, had a stage for which no path to a stable product was found, and the other five were off by 0.8 eV on average (about 80%). These checks, and any counts of repeated searches, are from calculations in our DFT code, another code. The quickest 26 of 28 steps that were searched afresh in both codes had the same sort of outcome, though in one a search found only a part of the path. Their r²SCAN+rVV10 barriers and other energies differed by a mean 0.018 eV (under 2%), and by at most 0.05 eV but for two reaction energies (0.13 and 0.28 eV), whose searches probably found different products. The other 2 weren't compared. RPBE has no dispersion term, so can put a state that dispersion binds, as it does a large adsorbed molecule, far too high. The methods' agreement is therefore also counted without it. A value “on a cluster” is a hybrid's on the slab, corrected to the named method on a cluster that is cut from it, and so isn't independent of that hybrid's."], "members": [{"member": "H₂O", "note": "Its own record lists a doubt.", "r²SCAN+rVV10": 1.22, "CCSD(T) on a cluster": 1.54, "HSE06-D3(BJ)": 1.38, "rev-vdW-DF2": 1.23, "RPBE": 1.45, "ωB97M-V on a cluster": 1.41}, {"member": "none", "note": "Its own record lists a doubt.", "r²SCAN+rVV10": 1.53, "CCSD(T) on a cluster": 1.92, "HSE06-D3(BJ)": 1.73, "rev-vdW-DF2": 1.52, "RPBE": 1.6, "ωB97M-V on a cluster": 1.8}], "agreement": {"margin": 0.03, "all methods but CCSD(T) on a cluster and RPBE and ωB97M-V on a cluster": {"on_each_member's_sign": {"agree": 2, "disagree": 0}, "on_each_pair's_order": {"agree": 1, "disagree": 0}}, "all methods": {"on_each_member's_sign": {"agree": 2, "disagree": 0}, "on_each_pair's_order": {"agree": 1, "disagree": 0}}, "HSE06-D3(BJ) against r²SCAN+rVV10": {"on_each_member's_sign": {"agree": 2, "disagree": 0}, "on_each_pair's_order": {"agree": 1, "disagree": 0}, "mean_difference": 0.18, "mean_absolute_difference_as_percent_of_the_mean_size": 13.1, "mean_absolute_difference_in_changes_between_members_as_percent_of_their_mean_size": 12.9}, "rev-vdW-DF2 against r²SCAN+rVV10": {"on_each_member's_sign": {"agree": 2, "disagree": 0}, "on_each_pair's_order": {"agree": 1, "disagree": 0}, "mean_difference": 0.0, "mean_absolute_difference_as_percent_of_the_mean_size": 0.7, "mean_absolute_difference_in_changes_between_members_as_percent_of_their_mean_size": 6.5}, "CCSD(T) on a cluster against r²SCAN+rVV10": {"on_each_member's_sign": {"agree": 2, "disagree": 0}, "on_each_pair's_order": {"agree": 1, "disagree": 0}, "mean_difference": 0.355, "mean_absolute_difference_as_percent_of_the_mean_size": 25.8, "mean_absolute_difference_in_changes_between_members_as_percent_of_their_mean_size": 22.6}, "RPBE against r²SCAN+rVV10": {"on_each_member's_sign": {"agree": 2, "disagree": 0}, "on_each_pair's_order": {"agree": 1, "disagree": 0}, "mean_difference": 0.15, "mean_absolute_difference_as_percent_of_the_mean_size": 10.9, "mean_absolute_difference_in_changes_between_members_as_percent_of_their_mean_size": 51.6}, "ωB97M-V on a cluster against r²SCAN+rVV10": {"on_each_member's_sign": {"agree": 2, "disagree": 0}, "on_each_pair's_order": {"agree": 1, "disagree": 0}, "mean_difference": 0.23, "mean_absolute_difference_as_percent_of_the_mean_size": 16.7, "mean_absolute_difference_in_changes_between_members_as_percent_of_their_mean_size": 25.8}}}, {"quantity": "the largest rise on the whole way from the reactants to the products, any desorption included, in eV", "methods_and_checks": ["Plane-wave PAW DFT on slabs in VASP 6.6.1, with no zero-point terms. A learned potential proposed the structures, r²SCAN+rVV10 converged them, and any other method is a single point on those. Where 17 saddles from the same search were set against experiments, mostly for small molecules on silicon and metals, r²SCAN+rVV10's energy from the gas was off by 0.38 eV on average (70% of their mean size), and too low in 16. Against seven measured activation energies of eliminations from silanes, halodisilanes and germanes in the gas, r²SCAN+rVV10 with zero-point terms was off by 0.18 eV on average (8%), and missed our mark on the changes between like reactions (0.28 eV off, or about 100% of their mean size). On those molecules ωB97M-V (7%) and CCSD(T) (5%) met our marks. The highest step of one atom's removal didn't predict the measured activation energies of eight whole etches of Si and SiO₂, and missed our mark. Three of those, all by halogens or their atoms, had a stage for which no path to a stable product was found, and the other five were off by 0.8 eV on average (about 80%). These checks, and any counts of repeated searches, are from calculations in our DFT code, another code. The quickest 26 of 28 steps that were searched afresh in both codes had the same sort of outcome, though in one a search found only a part of the path. Their r²SCAN+rVV10 barriers and other energies differed by a mean 0.018 eV (under 2%), and by at most 0.05 eV but for two reaction energies (0.13 and 0.28 eV), whose searches probably found different products. The other 2 weren't compared. RPBE has no dispersion term, so can put a state that dispersion binds, as it does a large adsorbed molecule, far too high. The methods' agreement is therefore also counted without it. A value “on a cluster” is a hybrid's on the slab, corrected to the named method on a cluster that is cut from it, and so isn't independent of that hybrid's."], "members": [{"member": "H₂O", "note": "Its own record lists a doubt.", "r²SCAN+rVV10": 1.22, "CCSD(T) on a cluster": 1.54, "HSE06-D3(BJ)": 1.38, "rev-vdW-DF2": 1.23, "RPBE": 1.45, "ωB97M-V on a cluster": 1.41}, {"member": "none", "note": "Its own record lists a doubt.", "r²SCAN+rVV10": 1.53, "CCSD(T) on a cluster": 1.92, "HSE06-D3(BJ)": 1.73, "rev-vdW-DF2": 1.52, "RPBE": 1.6, "ωB97M-V on a cluster": 1.8}], "agreement": {"margin": 0.03, "all methods but CCSD(T) on a cluster and RPBE and ωB97M-V on a cluster": {"on_each_member's_sign": {"agree": 2, "disagree": 0}, "on_each_pair's_order": {"agree": 1, "disagree": 0}}, "all methods": {"on_each_member's_sign": {"agree": 2, "disagree": 0}, "on_each_pair's_order": {"agree": 1, "disagree": 0}}, "HSE06-D3(BJ) against r²SCAN+rVV10": {"on_each_member's_sign": {"agree": 2, "disagree": 0}, "on_each_pair's_order": {"agree": 1, "disagree": 0}, "mean_difference": 0.18, "mean_absolute_difference_as_percent_of_the_mean_size": 13.1, "mean_absolute_difference_in_changes_between_members_as_percent_of_their_mean_size": 12.9}, "rev-vdW-DF2 against r²SCAN+rVV10": {"on_each_member's_sign": {"agree": 2, "disagree": 0}, "on_each_pair's_order": {"agree": 1, "disagree": 0}, "mean_difference": 0.0, "mean_absolute_difference_as_percent_of_the_mean_size": 0.7, "mean_absolute_difference_in_changes_between_members_as_percent_of_their_mean_size": 6.5}, "CCSD(T) on a cluster against r²SCAN+rVV10": {"on_each_member's_sign": {"agree": 2, "disagree": 0}, "on_each_pair's_order": {"agree": 1, "disagree": 0}, "mean_difference": 0.355, "mean_absolute_difference_as_percent_of_the_mean_size": 25.8, "mean_absolute_difference_in_changes_between_members_as_percent_of_their_mean_size": 22.6}, "RPBE against r²SCAN+rVV10": {"on_each_member's_sign": {"agree": 2, "disagree": 0}, "on_each_pair's_order": {"agree": 1, "disagree": 0}, "mean_difference": 0.15, "mean_absolute_difference_as_percent_of_the_mean_size": 10.9, "mean_absolute_difference_in_changes_between_members_as_percent_of_their_mean_size": 51.6}, "ωB97M-V on a cluster against r²SCAN+rVV10": {"on_each_member's_sign": {"agree": 2, "disagree": 0}, "on_each_pair's_order": {"agree": 1, "disagree": 0}, "mean_difference": 0.23, "mean_absolute_difference_as_percent_of_the_mean_size": 16.7, "mean_absolute_difference_in_changes_between_members_as_percent_of_their_mean_size": 25.8}}}, {"quantity": "the saddle's energy from the gas, in eV", "methods_and_checks": ["Plane-wave PAW DFT on slabs in VASP 6.6.1, with no zero-point terms. A learned potential proposed the structures, r²SCAN+rVV10 converged them, and any other method is a single point on those. Where 17 saddles from the same search were set against experiments, mostly for small molecules on silicon and metals, r²SCAN+rVV10's energy from the gas was off by 0.38 eV on average (70% of their mean size), and too low in 16. Against seven measured activation energies of eliminations from silanes, halodisilanes and germanes in the gas, r²SCAN+rVV10 with zero-point terms was off by 0.18 eV on average (8%), and missed our mark on the changes between like reactions (0.28 eV off, or about 100% of their mean size). On those molecules ωB97M-V (7%) and CCSD(T) (5%) met our marks. The highest step of one atom's removal didn't predict the measured activation energies of eight whole etches of Si and SiO₂, and missed our mark. Three of those, all by halogens or their atoms, had a stage for which no path to a stable product was found, and the other five were off by 0.8 eV on average (about 80%). These checks, and any counts of repeated searches, are from calculations in our DFT code, another code. The quickest 26 of 28 steps that were searched afresh in both codes had the same sort of outcome, though in one a search found only a part of the path. Their r²SCAN+rVV10 barriers and other energies differed by a mean 0.018 eV (under 2%), and by at most 0.05 eV but for two reaction energies (0.13 and 0.28 eV), whose searches probably found different products. The other 2 weren't compared. RPBE has no dispersion term, so can put a state that dispersion binds, as it does a large adsorbed molecule, far too high. The methods' agreement is therefore also counted without it. A value “on a cluster” is a hybrid's on the slab, corrected to the named method on a cluster that is cut from it, and so isn't independent of that hybrid's."], "members": [{"member": "H₂O", "note": "Its own record lists a doubt.", "r²SCAN+rVV10": 0.32, "CCSD(T) on a cluster": 0.85, "HSE06-D3(BJ)": 0.61, "rev-vdW-DF2": 0.42, "RPBE": 1.3, "ωB97M-V on a cluster": 0.65}, {"member": "none", "note": "Its own record lists a doubt.", "r²SCAN+rVV10": 1.21, "CCSD(T) on a cluster": 1.68, "HSE06-D3(BJ)": 1.47, "rev-vdW-DF2": 1.25, "RPBE": 1.62, "ωB97M-V on a cluster": 1.53}], "agreement": {"margin": 0.03, "all methods but CCSD(T) on a cluster and RPBE and ωB97M-V on a cluster": {"on_each_member's_sign": {"agree": 2, "disagree": 0}, "on_each_pair's_order": {"agree": 1, "disagree": 0}}, "all methods": {"on_each_member's_sign": {"agree": 2, "disagree": 0}, "on_each_pair's_order": {"agree": 1, "disagree": 0}}, "HSE06-D3(BJ) against r²SCAN+rVV10": {"on_each_member's_sign": {"agree": 2, "disagree": 0}, "on_each_pair's_order": {"agree": 1, "disagree": 0}, "mean_difference": 0.275, "mean_absolute_difference_as_percent_of_the_mean_size": 35.9, "mean_absolute_difference_in_changes_between_members_as_percent_of_their_mean_size": 3.4}, "rev-vdW-DF2 against r²SCAN+rVV10": {"on_each_member's_sign": {"agree": 2, "disagree": 0}, "on_each_pair's_order": {"agree": 1, "disagree": 0}, "mean_difference": 0.07, "mean_absolute_difference_as_percent_of_the_mean_size": 9.2, "mean_absolute_difference_in_changes_between_members_as_percent_of_their_mean_size": 6.7}, "CCSD(T) on a cluster against r²SCAN+rVV10": {"on_each_member's_sign": {"agree": 2, "disagree": 0}, "on_each_pair's_order": {"agree": 1, "disagree": 0}, "mean_difference": 0.5, "mean_absolute_difference_as_percent_of_the_mean_size": 65.4, "mean_absolute_difference_in_changes_between_members_as_percent_of_their_mean_size": 6.7}, "RPBE against r²SCAN+rVV10": {"on_each_member's_sign": {"agree": 2, "disagree": 0}, "on_each_pair's_order": {"agree": 1, "disagree": 0}, "mean_difference": 0.695, "mean_absolute_difference_as_percent_of_the_mean_size": 90.8, "mean_absolute_difference_in_changes_between_members_as_percent_of_their_mean_size": 64.0}, "ωB97M-V on a cluster against r²SCAN+rVV10": {"on_each_member's_sign": {"agree": 2, "disagree": 0}, "on_each_pair's_order": {"agree": 1, "disagree": 0}, "mean_difference": 0.325, "mean_absolute_difference_as_percent_of_the_mean_size": 42.5, "mean_absolute_difference_in_changes_between_members_as_percent_of_their_mean_size": 1.1}}}, {"quantity": "the adsorption energy, in eV", "methods_and_checks": ["Plane-wave PAW DFT on slabs in VASP 6.6.1, with no zero-point terms. A learned potential proposed the structures, r²SCAN+rVV10 converged them, and any other method is a single point on those. Where 17 saddles from the same search were set against experiments, mostly for small molecules on silicon and metals, r²SCAN+rVV10's energy from the gas was off by 0.38 eV on average (70% of their mean size), and too low in 16. Against seven measured activation energies of eliminations from silanes, halodisilanes and germanes in the gas, r²SCAN+rVV10 with zero-point terms was off by 0.18 eV on average (8%), and missed our mark on the changes between like reactions (0.28 eV off, or about 100% of their mean size). On those molecules ωB97M-V (7%) and CCSD(T) (5%) met our marks. The highest step of one atom's removal didn't predict the measured activation energies of eight whole etches of Si and SiO₂, and missed our mark. Three of those, all by halogens or their atoms, had a stage for which no path to a stable product was found, and the other five were off by 0.8 eV on average (about 80%). These checks, and any counts of repeated searches, are from calculations in our DFT code, another code. The quickest 26 of 28 steps that were searched afresh in both codes had the same sort of outcome, though in one a search found only a part of the path. Their r²SCAN+rVV10 barriers and other energies differed by a mean 0.018 eV (under 2%), and by at most 0.05 eV but for two reaction energies (0.13 and 0.28 eV), whose searches probably found different products. The other 2 weren't compared. RPBE has no dispersion term, so can put a state that dispersion binds, as it does a large adsorbed molecule, far too high. The methods' agreement is therefore also counted without it. A value “on a cluster” is a hybrid's on the slab, corrected to the named method on a cluster that is cut from it, and so isn't independent of that hybrid's."], "members": [{"member": "H₂O", "note": "Its own record lists a doubt.", "r²SCAN+rVV10": -0.9, "CCSD(T) on a cluster": -0.69, "HSE06-D3(BJ)": -0.78, "rev-vdW-DF2": -0.81, "RPBE": -0.14, "ωB97M-V on a cluster": -0.75}, {"member": "none", "note": "Its own record lists a doubt.", "r²SCAN+rVV10": -0.32, "CCSD(T) on a cluster": -0.24, "HSE06-D3(BJ)": -0.26, "rev-vdW-DF2": -0.27, "RPBE": 0.01, "ωB97M-V on a cluster": -0.27}], "agreement": {"margin": 0.03, "all methods but CCSD(T) on a cluster and RPBE and ωB97M-V on a cluster": {"on_each_member's_sign": {"agree": 2, "disagree": 0}, "on_each_pair's_order": {"agree": 1, "disagree": 0}}, "all methods": {"on_each_member's_sign": {"agree": 1, "disagree": 0, "too_close_to_tell": 1}, "on_each_pair's_order": {"agree": 1, "disagree": 0}}, "HSE06-D3(BJ) against r²SCAN+rVV10": {"on_each_member's_sign": {"agree": 2, "disagree": 0}, "on_each_pair's_order": {"agree": 1, "disagree": 0}, "mean_difference": 0.09, "mean_absolute_difference_as_percent_of_the_mean_size": 14.8, "mean_absolute_difference_in_changes_between_members_as_percent_of_their_mean_size": 10.3}, "rev-vdW-DF2 against r²SCAN+rVV10": {"on_each_member's_sign": {"agree": 2, "disagree": 0}, "on_each_pair's_order": {"agree": 1, "disagree": 0}, "mean_difference": 0.07, "mean_absolute_difference_as_percent_of_the_mean_size": 11.5, "mean_absolute_difference_in_changes_between_members_as_percent_of_their_mean_size": 6.9}, "CCSD(T) on a cluster against r²SCAN+rVV10": {"on_each_member's_sign": {"agree": 2, "disagree": 0}, "on_each_pair's_order": {"agree": 1, "disagree": 0}, "mean_difference": 0.145, "mean_absolute_difference_as_percent_of_the_mean_size": 23.8, "mean_absolute_difference_in_changes_between_members_as_percent_of_their_mean_size": 22.4}, "RPBE against r²SCAN+rVV10": {"on_each_member's_sign": {"agree": 1, "disagree": 0, "too_close_to_tell": 1}, "on_each_pair's_order": {"agree": 1, "disagree": 0}, "mean_difference": 0.545, "mean_absolute_difference_as_percent_of_the_mean_size": 89.3, "mean_absolute_difference_in_changes_between_members_as_percent_of_their_mean_size": 74.1}, "ωB97M-V on a cluster against r²SCAN+rVV10": {"on_each_member's_sign": {"agree": 2, "disagree": 0}, "on_each_pair's_order": {"agree": 1, "disagree": 0}, "mean_difference": 0.1, "mean_absolute_difference_as_percent_of_the_mean_size": 16.4, "mean_absolute_difference_in_changes_between_members_as_percent_of_their_mean_size": 17.2}}}, {"quantity": "the reaction energy, in eV", "methods_and_checks": ["Plane-wave PAW DFT on slabs in VASP 6.6.1, with no zero-point terms. A learned potential proposed the structures, r²SCAN+rVV10 converged them, and any other method is a single point on those. Where 17 saddles from the same search were set against experiments, mostly for small molecules on silicon and metals, r²SCAN+rVV10's energy from the gas was off by 0.38 eV on average (70% of their mean size), and too low in 16. Against seven measured activation energies of eliminations from silanes, halodisilanes and germanes in the gas, r²SCAN+rVV10 with zero-point terms was off by 0.18 eV on average (8%), and missed our mark on the changes between like reactions (0.28 eV off, or about 100% of their mean size). On those molecules ωB97M-V (7%) and CCSD(T) (5%) met our marks. The highest step of one atom's removal didn't predict the measured activation energies of eight whole etches of Si and SiO₂, and missed our mark. Three of those, all by halogens or their atoms, had a stage for which no path to a stable product was found, and the other five were off by 0.8 eV on average (about 80%). These checks, and any counts of repeated searches, are from calculations in our DFT code, another code. The quickest 26 of 28 steps that were searched afresh in both codes had the same sort of outcome, though in one a search found only a part of the path. Their r²SCAN+rVV10 barriers and other energies differed by a mean 0.018 eV (under 2%), and by at most 0.05 eV but for two reaction energies (0.13 and 0.28 eV), whose searches probably found different products. The other 2 weren't compared. RPBE has no dispersion term, so can put a state that dispersion binds, as it does a large adsorbed molecule, far too high. The methods' agreement is therefore also counted without it. A value “on a cluster” is a hybrid's on the slab, corrected to the named method on a cluster that is cut from it, and so isn't independent of that hybrid's. A relay comes back unchanged, so it can't change this energy. Any differences here only show which forms of the surface and the product each case's search found."], "members": [{"member": "H₂O", "note": "Its own record lists a doubt.", "r²SCAN+rVV10": -1.3, "CCSD(T) on a cluster": -1.27, "HSE06-D3(BJ)": -1.08, "rev-vdW-DF2": -1.1, "RPBE": -0.77, "ωB97M-V on a cluster": -1.32}, {"member": "none", "note": "Its own record lists a doubt.", "r²SCAN+rVV10": -1.3, "CCSD(T) on a cluster": -1.27, "HSE06-D3(BJ)": -1.08, "rev-vdW-DF2": -1.1, "RPBE": -0.78, "ωB97M-V on a cluster": -1.31}], "agreement": {"margin": 0.03, "all methods but CCSD(T) on a cluster and RPBE and ωB97M-V on a cluster": {"on_each_member's_sign": {"agree": 2, "disagree": 0}, "on_each_pair's_order": {"agree": 0, "disagree": 0, "too_close_to_tell": 1}}, "all methods": {"on_each_member's_sign": {"agree": 2, "disagree": 0}, "on_each_pair's_order": {"agree": 0, "disagree": 0, "too_close_to_tell": 1}}, "HSE06-D3(BJ) against r²SCAN+rVV10": {"on_each_member's_sign": {"agree": 2, "disagree": 0}, "on_each_pair's_order": {"agree": 0, "disagree": 0, "too_close_to_tell": 1}, "mean_difference": 0.22, "mean_absolute_difference_as_percent_of_the_mean_size": 16.9, "mean_absolute_difference_in_changes_between_members_as_percent_of_their_mean_size": null}, "rev-vdW-DF2 against r²SCAN+rVV10": {"on_each_member's_sign": {"agree": 2, "disagree": 0}, "on_each_pair's_order": {"agree": 0, "disagree": 0, "too_close_to_tell": 1}, "mean_difference": 0.2, "mean_absolute_difference_as_percent_of_the_mean_size": 15.4, "mean_absolute_difference_in_changes_between_members_as_percent_of_their_mean_size": null}, "CCSD(T) on a cluster against r²SCAN+rVV10": {"on_each_member's_sign": {"agree": 2, "disagree": 0}, "on_each_pair's_order": {"agree": 0, "disagree": 0, "too_close_to_tell": 1}, "mean_difference": 0.03, "mean_absolute_difference_as_percent_of_the_mean_size": 2.3, "mean_absolute_difference_in_changes_between_members_as_percent_of_their_mean_size": null}, "RPBE against r²SCAN+rVV10": {"on_each_member's_sign": {"agree": 2, "disagree": 0}, "on_each_pair's_order": {"agree": 0, "disagree": 0, "too_close_to_tell": 1}, "mean_difference": 0.525, "mean_absolute_difference_as_percent_of_the_mean_size": 40.4, "mean_absolute_difference_in_changes_between_members_as_percent_of_their_mean_size": null}, "ωB97M-V on a cluster against r²SCAN+rVV10": {"on_each_member's_sign": {"agree": 2, "disagree": 0}, "on_each_pair's_order": {"agree": 0, "disagree": 0, "too_close_to_tell": 1}, "mean_difference": -0.015, "mean_absolute_difference_as_percent_of_the_mean_size": 1.2, "mean_absolute_difference_in_changes_between_members_as_percent_of_their_mean_size": null}}}]}